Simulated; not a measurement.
{"formula": "InGa7As8", "space_group": "F-43m", "property": "point defect", "of": {"defect": "interstitial Ga"}, "method": {"name": "r²SCAN supercell at one k-point, searched from several starting structures in PBEsol, corrected for its size, and set against HSE06's band edges", "program": "VASP 6.6.1, with our DFT code for the band edges and the permittivity, and pydefect 0.10.1 for the correction", "known_error": "This sort of defect wasn't checked systematically, but donors' levels deeper than 0.1 eV were 0.4 eV from measured ones on average, and anion vacancies' 0.6 eV; formation energies were 0.5 eV off for Schottky and Frenkel pairs, nearly all in halides, and a like calculation of neutral oxygen vacancies was 0.8 eV off."}, "notes": ["Charges from +3 to +1 were calculated, in a supercell of 64 atoms whose images lie 11.4 Å apart. There, at one mean-value k-point, away from Γ, VASP relaxed six defect structures with PBEsol, and then, with r²SCAN, the best at each charge that the defect held. A relaxation stops, often at its first step in the second functional, once it is predicted to gain under 4 meV more in the first or 8 meV in the second, and that gain is counted. One that runs out of steps may have up to 50 meV left. The size correction (after Kumagai and Oba) uses a static permittivity of 14.1."], "caution": "Some of these results are doubtful; see the notes after them.", "values": {"host_band_gap_eV": 1.05, "stable_charges": null, "transition_levels": [{"charges": "+1/0", "above_valence_band_eV": 1.05, "below_conduction_band_eV": 0.0, "kind": "shallow donor"}], "formation_energy_with_fermi_level_at_valence_band_top_eV": {"+2": null, "+1": null, "0": null}, "formation_energy_with_fermi_level_in_mid_gap_eV": null, "growth_for_these_energies": {"favours_the_defect": "most", "chemical_potentials_from_elements_at_0_K_eV": {"Ga": -0.13}, "in_equilibrium_with": ["the phases into which the crystal would decompose, in its place", "elemental In", "solid GaAs from the Materials Project"]}, "opposite_growth": {"chemical_potentials_from_elements_at_0_K_eV": {"Ga": -0.91}, "in_equilibrium_with": ["the phases into which the crystal would decompose, in its place", "elemental As", "solid InAs from the Materials Project"], "adds_to_formation_energy_eV": 0.78}}, "structure": {"cell": {"a": 11.448}, "sites": [["In", "4a", 0, 0, 0], ["Ga", "4b", 0.5, 0.5, 0.5], ["Ga", "24g", 0.0001, 0.25, 0.25], ["As", "16e", 0.1298, 0.1298, 0.1298], ["As", "16e", 0.625, 0.625, 0.625]], "relaxed_in": "r²SCAN", "starting_structure": "an ordered model of a disordered alloy, made by putting other elements into a structure from the Materials Project or the Crystallography Open Database and relaxing it with the learned potential PET-OMat"}, "ground_state": {"method": "r²SCAN", "program": "our DFT code", "energy_above_hull_meV_per_atom": 14, "magnetic_order": "none"}, "notes_on_the_results": {"notes": ["Aligned by the mean electrostatic potential, HSE06's valence-band top lies 0.16 eV below r²SCAN's, and its conduction-band bottom 0.23 eV above r²SCAN's, whose gap is 0.66 eV with the supercell's settings. Unless it is said below, a deep level stays put while those edges move, so its depth changes by that edge's shift.", "The level (+1/0) is shallow: no supercell had that charge, and a hydrogen-like model with a calculated band mass of 0.069 free-electron masses binds it by under 0.01 eV.", "At a charge of +1, it has 4 As at 2.57 to 2.66 Å, 5 Ga at 2.90 to 2.98 Å and 1 In at 2.99 Å.", "At a charge of +3 it or the atoms near it can rearrange, but the best such structure that was found seems to miss being stable by 0.09 eV (which isn't settled) where it comes nearest: it has 4 As at 2.44 Å.", "These energies put the crystal 14 meV per atom above its competing phases of other formulas, which is within the functional's error, so it is taken as level with them, which narrows the chemical potentials' range or fixes them. From its element at 0 K, whatever else that would form, it costs 0.13 eV less.", "No run was made at a charge of 0, so a deeper state there isn't ruled out. No run was made at a negative charge, since the search stops where PBEsol shows no level of the defect's own for more electrons, so such a state isn't ruled out. Not every starting structure settled in the search for a distortion that traps an electron at a charge of +3, so a lower state at a charge of +2 may have been missed.", "This method gives each carrier all of its band edge's move from r²SCAN to HSE06, or none of it, though a carrier may really take a part. Carriers in a wide orbital are given all of it, which raises the calculated state by 0.3 eV at a charge of +3 and 0.2 eV at +2, and may be too much. So the energy at a charge of +3 turns on that, and isn't settled. That leaves the list of stable charges unsettled.", "These numbers aren't settled, and are only for information. With the Fermi level at the valence-band top, the formation energy came out at 2.20 eV at a charge of +3.", "At a charge of +2, where it isn't stable, the last carriers may be the band's own, which only so small a cell holds near the defect. Only its likeliest places were calculated, so a lower one may have been missed. Only the nearest neighbours are listed, so longer bonds may be left out.", "At some charges this Ga may be lower in a void between cations, since the search didn't start it in every void. So the values that this is likeliest to change aren't given, and the others are for the structures that were found.", "The remaining notes are on the crystal's structure and ground state.", "At its size, the gap in r²SCAN is typically 20 to 40% too narrow, by our tests, and can be under half the real one."]}, "run_times": {"this_property": ["Our DFT code, r²SCAN single point (16 atoms, 3×3×3 k-mesh): 6 s on 4 vCPUs (AMD EPYC).", "Our DFT code, HSE06 single point (16 atoms, 4×4×4 k-mesh): 68 s on 16 vCPUs (AMD EPYC).", "Our DFT code, r²SCAN single point with band energies (16 atoms, 4×4×4 k-mesh, bands at 4 k-points): 10 s on 4 vCPUs (AMD EPYC).", "Our DFT code, r²SCAN DFPT Γ-point phonons, permittivity and Born charges with their ground state (16 atoms, 5×5×5 k-mesh, 5×5×5 k-mesh for the density and further k-points of its own for the field's response): 1.9 min on 16 vCPUs (AMD EPYC).", "pydefect, finite-size charge corrections, 9 runs: 2 to 3 s each on 4 vCPUs, summing to 24 s.", "Its runs, timed or not, include those on the perfect crystal, and any on an element, but not those behind its hull of competing phases."]}}